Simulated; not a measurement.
{"series": "Al(N(CH3)2)2Br*, on the clean faces of conductors", "what_changes": "the face", "about": "These values are gathered from the members' own records, and the series may have further members that aren't given here. A pair of members is compared in the methods that have both. The methods disagree on it if two put it in opposite orders, each by more than any stated margin, and it's otherwise too close to tell if one is within that margin. Signs are counted likewise. A percentage is null where the mean size is within the margin. Agreement between methods doesn't show that they're right.", "quantities": [{"quantity": "the energy of Al(N(CH3)2)2Br(g) → Al(N(CH3)2)2Br*, in eV", "methods_and_checks": ["Plane-wave PAW DFT. rev-vdW-DF2 made the structures and vibrations, from starts that learned potentials proposed, and r²SCAN+rVV10, optB88-vdW and RPBE are single points on those structures. optB88-vdW is close kin to rev-vdW-DF2, so their agreement shows little, and RPBE has no dispersion, so it binds large fragments too weakly. A star marks what is adsorbed. Each fragment is alone in its cell on a clean face, where a film that grows is crowded and rough. Energies are electronic, with no zero-point energy unless they say so. Against 9 binding energies of H, O and small molecules on Ru, Rh and Ir, derived from measurements, the mean absolute error was 0.33 eV (29% of the mean size) in rev-vdW-DF2, 0.49 (43%) in r²SCAN+rVV10, 0.33 (29%) in optB88-vdW and 0.29 (25%) in RPBE. In rev-vdW-DF2, all of them were too strong. RPBE's error is mostly that of NH₃ and two alkanes, which it binds too weakly or not at all. In rev-vdW-DF2, 7 differences between them of over 0.2 eV (0.61 on average) were 25% off, and 100% had the right sign. So rev-vdW-DF2 missed our pass mark (0.2 eV and 25%, with differences under 50% off and 85% right in sign). Trends between faces are barely tested. No measured case had a halogen, a precursor or a large ligand, or was on Mo or a compound. In all 26 whole reactions that were checked against tabulated enthalpies (of metal halides, carbonyls and RuO₄), all four methods put the way from the gaseous precursor to the film too far uphill, by a mean 1.6 to 1.9 eV a molecule (47% to 57% of the mean size). Their spread doesn't show this error, and how it's shared among the steps is unknown."], "members": [{"member": "Al₃Sc(111)", "rev-vdW-DF2": -2.15, "r²SCAN+rVV10": -2.25, "optB88-vdW": -2.25, "RPBE": -0.57}, {"member": "Al₃Ta(110)", "rev-vdW-DF2": -3.15, "r²SCAN+rVV10": -3.35, "optB88-vdW": -3.17, "RPBE": -1.56}, {"member": "Al₃Ti(110)", "rev-vdW-DF2": -2.87, "r²SCAN+rVV10": -3.03, "optB88-vdW": -2.88, "RPBE": -1.32}, {"member": "D0₂₃-ZrAl₃(110)", "rev-vdW-DF2": -3.04, "r²SCAN+rVV10": -3.22, "optB88-vdW": -3.06, "RPBE": -1.5}, {"member": "γ-TiAl(110)", "rev-vdW-DF2": -2.87, "r²SCAN+rVV10": -3.07, "optB88-vdW": -2.91, "RPBE": -1.4}], "agreement": {"margin": 0.05, "all methods but RPBE": {"on_each_member's_sign": {"agree": 5, "disagree": 0}, "on_each_pair's_order": {"agree": 9, "disagree": 0, "too_close_to_tell": 1}}, "all methods": {"on_each_member's_sign": {"agree": 5, "disagree": 0}, "on_each_pair's_order": {"agree": 9, "disagree": 0, "too_close_to_tell": 1}}, "r²SCAN+rVV10 against rev-vdW-DF2": {"on_each_member's_sign": {"agree": 5, "disagree": 0}, "on_each_pair's_order": {"agree": 9, "disagree": 0, "too_close_to_tell": 1}, "mean_difference": -0.168, "mean_absolute_difference_as_percent_of_the_mean_size": 6.0, "mean_absolute_difference_in_changes_between_members_as_percent_of_their_mean_size": 11.1}, "optB88-vdW against rev-vdW-DF2": {"on_each_member's_sign": {"agree": 5, "disagree": 0}, "on_each_pair's_order": {"agree": 9, "disagree": 0, "too_close_to_tell": 1}, "mean_difference": -0.038, "mean_absolute_difference_as_percent_of_the_mean_size": 1.3, "mean_absolute_difference_in_changes_between_members_as_percent_of_their_mean_size": 9.2}, "RPBE against rev-vdW-DF2": {"on_each_member's_sign": {"agree": 5, "disagree": 0}, "on_each_pair's_order": {"agree": 9, "disagree": 0, "too_close_to_tell": 1}, "mean_difference": 1.55, "mean_absolute_difference_as_percent_of_the_mean_size": 54.9, "mean_absolute_difference_in_changes_between_members_as_percent_of_their_mean_size": 12.9}}}]}